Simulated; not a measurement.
{"title": "The resistivity that dilute Ge adds to NbSi2", "method": "Plane-wave PAW DFT in our DFT code, at 570 eV with a Fermi–Dirac smearing of 0.1 eV. In a small cell of 72 sites, r²SCAN relaxed each defect from one or more shaken starts with no symmetry, and the lowest end was searched for lower electronic and magnetic states in each functional but LAK, which is run without spin, and only where r²SCAN finds no moment. A moment that gains under 0.01 eV is dropped. That form, and up to two within 0.2 eV of it, were then relaxed with their symmetry held in a large cell of 243 sites at the crystal's own lattice, which chose between them. The resistivity is that of a lone defect in the infinite metal, to all orders in the large cell's self-consistent potential (on 3×3×3 k-points), and is averaged over its equivalent sites and orientations. One at.% is one defect for each 100 of the crystal's atoms. PBEsol, RPBE and LAK take the same structure, scaled to their own volume of the crystal. It's the cold, dilute limit, with no phonons, clusters or Kondo effect, and with no spin–orbit coupling unless that is named.", "our tests": "In our r²SCAN tests on about ten symmetric defects in six good metals, a denser mesh or a smearing of 0.04 eV changed the resistivity by at most 2%, and a cell of half the size by at most 4% (or 5% for one very weak scatterer). On 28 impurities' places, about twice as many fresh starts of the same kinds found nothing lower by more than about 0.01 eV, but other kinds of start often did. The functionals' spread is no bound on the error. Where H, B, C, N, O, F, P, S, Cl or Ar stands for a host atom, it was also searched from farther off that site. That found a lower form or pair at about one site in five, as their records say. Other guests had that search only in a few roomy hosts. About 600 of the searched sites also had a wider search in VASP, which led to a still lower form or pair at about 4% of them, so some of the rest probably have one too.", "lab check": "This method passed its lab check on elemental metals. The main method differed from the measured residual resistivities of 67 solutes and vacancies, in 12 elemental metals, by 30% on average, where our limit for passing is 35%. The 6 vacancies were off by a factor of 1.6 on average (5 too high), and the 12 solutes in cobalt by a factor of 1.6 on average (11 too low). The worst was a magnetic solute, too low by a factor of 4.9 in r²SCAN, but within a quarter in three other functionals. The main method differed from 6 less certain values, among them Ru's only two, by a factor of 2.3 on average. We found no measurement for Rh, Ir or a compound.", "host": {"formula": "NbSi2", "structure": "C40", "space group": "P6_222 (180)", "a, b and c in r²SCAN, Å": [4.793, 4.793, 6.585]}, "defects": [{"defect": "Ge on the Nb site", "the added resistivity in the dilute limit, in µΩ·cm per at.%, as a mean over directions": {"r²SCAN": 65.2, "PBEsol": 63.7, "RPBE": 65.5, "LAK": 65.6}, "the methods' range, as % of their mean": 3, "that resistivity along each axis, in r²SCAN": {"a": 80.8, "c": 33.9}, "that resistivity from the small cell, in r²SCAN": {"relaxed": 65.5, "with the host's atoms left on their sites": 63.9}, "the relaxed defect, in r²SCAN": {"nearest atoms' distances from it, Å (and those of their sites in the perfect crystal)": ["1 Si at 2.49 (2.22)", "2 Si at 2.57 (2.53)", "2 Si at 2.64 (2.50)", "2 Si at 2.81 (2.83)", "2 Nb at 2.87 (2.90)", "2 Si at 3.10 (3.08)"], "largest move of a host atom, Å": 0.27, "distance from the site's middle, Å": 0.62, "swelling of the crystal at a fixed number of sites, Å³, from the stress": 4.4, "Bader charge, e": -0.19, "host atoms' median Bader charges, e": {"Nb": 0.9, "Si": -0.45}}, "search": {"starts": 1}}, {"defect": "Ge on the Si site", "the added resistivity in the dilute limit, in µΩ·cm per at.%, as a mean over directions": {"r²SCAN": 0.972, "PBEsol": 0.959, "RPBE": 0.928, "LAK": 0.906}, "the methods' range, as % of their mean": 7, "that resistivity along each axis, in r²SCAN": {"a": 1.21, "c": 0.497}, "that resistivity from the small cell, in r²SCAN": {"relaxed": 0.916, "with the host's atoms left on their sites": 0.397}, "the relaxed defect, in r²SCAN": {"nearest atoms' distances from it, Å (and those of their sites in the perfect crystal)": ["2 Si at 2.60 (2.57)", "2 Nb at 2.63 (2.61)", "1 Si at 2.69 (2.65)", "2 Nb at 2.76 (2.74)", "1 Nb at 2.83 (2.81)", "2 Si at 2.85 (2.83)", "2 Si at 3.18 (3.18)"], "largest move of a host atom, Å": 0.04, "swelling of the crystal at a fixed number of sites, Å³, from the stress": 2.4, "Bader charge, e": -0.5, "host atoms' median Bader charges, e": {"Nb": 0.9, "Si": -0.45}}, "search": {"starts": 1}}], "where it sits": {"about": "Each place's energy over the lowest one's, in eV, with any host atom that it replaces returned to the crystal. Vibrations are left out, and this doesn't say how much dissolves. The energies depend on the host's chemical potentials, and are given at the two outer bounds, where one of its own point defects costs nothing. A compound that forms a second phase first can stop an eV or more short of either. A functional is left out if those defects lack it, or if in it they would form by themselves. A place that is lowest at both bounds is lowest at any composition, and otherwise these don't settle it.", "at the bound that is rich in Nb": {"on the Nb site": {"r²SCAN": 6.85, "PBEsol": 6.54, "RPBE": 6.23}, "on the Si site": {"r²SCAN": 0.0, "PBEsol": 0.0, "RPBE": 0.0}}, "at the bound that is rich in Si": {"on the Nb site": {"r²SCAN": 0.03, "PBEsol": 0.0, "RPBE": 0.0}, "on the Si site": {"r²SCAN": 0.0, "PBEsol": 0.01, "RPBE": 0.06}}, "halfway between those": {"on the Nb site": {"r²SCAN": 3.44, "PBEsol": 3.26, "RPBE": 3.08}, "on the Si site": {"r²SCAN": 0.0, "PBEsol": 0.0, "RPBE": 0.0}}}, "series": ["The resistivity of Ge in place of an atom in conductors for wiring", "The resistivity of foreign atoms on the Nb site of NbSi2", "The resistivity of foreign atoms on the Si site of NbSi2"], "structures, in r²SCAN": {"crystal": {"primitive vectors, Å": [[4.7934, 0.0, 0.0], [-2.3967, 4.1512, 0.0], [0.0, 0.0, 6.585]], "atoms, Å": ["Nb -1.1984 2.0756 1.0975", "Nb 1.1984 2.0756 5.4875", "Nb 2.3967 0 3.2925", "Si 2.3967 2.8337 3.2925", "Si -1.2557 3.4925 5.4875", "Si 1.2557 3.4925 1.0975", "Si 0 1.3176 3.2925", "Si 3.6524 0.6588 5.4875", "Si 1.141 0.6588 1.0975"], "supercell, in primitive vectors": [[3, 0, 0], [0, 3, 0], [0, 0, 3]]}, "Ge on the Nb site": {"place in the crystal, Å": [-1.198, 2.076, 1.097], "nearest atoms, from there": ["Ge 0.534 0.308 0", "Si -1.174 0.631 2.205", "Si -0.041 -1.332 -2.205", "Si 1.138 -0.759 2.258", "Si -0.089 1.366 -2.258", "Si -2.378 1.363 -0.031", "Si -0.008 -2.741 0.031", "Si -2.473 -1.428 0", "Si 2.498 -1.461 -0.051", "Si -0.016 2.894 0.051", "Si 2.691 1.553 0", "Nb 2.384 0.04 -2.181", "Nb 1.227 2.044 2.181", "Nb -1.217 -2.086 2.241", "Nb -2.415 -0.011 -2.241", "Si -1.186 3.367 2.214", "Si 2.322 -2.711 -2.214", "Si -2.353 2.729 -2.202", "Si 1.187 -3.402 2.202", "Si -3.599 -0.772 2.203", "Si -2.468 -2.731 -2.203", "Si 3.635 0.751 2.219", "Si 2.468 2.773 -2.219", "Si -0.059 1.411 4.389", "Si 1.192 -0.756 -4.389"]}, "Ge on the Si site": {"place in the crystal, Å": [2.397, 2.834, 3.292], "nearest atoms, from there": ["Ge 0 -0.019 0", "Si -1.161 0.676 -2.225", "Si 1.161 0.676 2.225", "Nb -1.21 -0.762 2.214", "Nb 1.21 -0.762 -2.214", "Si 0 2.671 0", "Nb -2.409 1.327 -0.002", "Nb 2.409 1.327 0.002", "Nb 0 -2.849 0", "Si -2.414 -1.531 0.008", "Si 2.414 -1.531 -0.008", "Si -1.142 1.978 2.194", "Si 1.142 1.978 -2.194", "Si 1.256 -2.177 2.196", "Si -1.256 -2.177 -2.196", "Nb -1.201 3.395 -2.198", "Nb 1.201 3.395 2.198", "Nb -3.594 -0.757 -2.195", "Nb 3.594 -0.757 2.195", "Si -3.654 0.66 2.196", "Si 3.654 0.66 -2.196", "Si -1.257 -3.494 2.198", "Si 1.257 -3.494 -2.198", "Si -1.142 0.661 4.394", "Si 1.142 0.661 -4.394", "Nb -1.198 -0.76 -4.394", "Nb 1.198 -0.76 4.394"]}}, "run_times": ["r²SCAN relaxation of the perfect crystal in our DFT code (9 atoms): 15 s on 8 vCPUs (AMD EPYC).", "r²SCAN relaxations from several starts, without symmetry, in our DFT code, 2 runs (72 atoms): 322 to 461 s each on 16 vCPUs (AMD EPYC, Intel Xeon 6975P-C).", "r²SCAN search for lower electronic states in our DFT code, 2 runs (72 atoms): 402 to 557 s each on 16 vCPUs (Intel Xeon, Intel Xeon 6975P-C).", "PBEsol stresses of the perfect crystal, for its volume, in our DFT code (9 atoms): 25 s on 8 vCPUs (AMD EPYC).", "PBEsol search for lower electronic states in our DFT code, 2 runs (72 atoms): 192 to 251 s each on 16 vCPUs (Intel Xeon, Intel Xeon 6975P-C).", "RPBE stresses of the perfect crystal, for its volume, in our DFT code (9 atoms): 24 s on 8 vCPUs (AMD EPYC).", "RPBE search for lower electronic states in our DFT code, 2 runs (72 atoms): 166 to 399 s each on 16 vCPUs (AMD EPYC, Intel Xeon).", "r²SCAN relaxation in our DFT code, in which at least one calculation stopped for want of memory: 571 s on 16 vCPUs (AMD EPYC).", "r²SCAN relaxation in our DFT code (243 atoms): 27 s on one H100.", "r²SCAN residual resistivity in our DFT code, 6 runs (72 to 243 atoms): 232 to 1,184 s each on 16 vCPUs (AMD EPYC 9755, Intel Xeon, Intel Xeon 6975P-C).", "PBEsol residual resistivity in our DFT code, 2 runs (243 atoms): 715 to 1,024 s each on 16 vCPUs (Intel Xeon, Intel Xeon 6975P-C).", "RPBE residual resistivity in our DFT code, 2 runs (243 atoms): 755 to 897 s each on 16 vCPUs (Intel Xeon 6975P-C).", "LAK stresses of the perfect crystal, for its volume, in our DFT code (9 atoms): 34 s on 8 vCPUs (AMD EPYC).", "LAK residual resistivity in our DFT code, in which at least one calculation stopped for want of memory, 2 runs: 580 to 731 s each on 16 vCPUs (Intel Xeon, Intel Xeon 6975P-C).", "LAK residual resistivity in our DFT code, 2 runs (243 atoms): 35 to 36 s each on one H100.", "r²SCAN single point on the perfect supercell in our DFT code, 2 runs (72 to 243 atoms): 20 to 67 s each on 16 vCPUs (AMD EPYC).", "PBEsol single point on the perfect supercell in our DFT code (243 atoms): 39 s on 16 vCPUs (AMD EPYC).", "RPBE single point on the perfect supercell in our DFT code (243 atoms): 44 s on 16 vCPUs (AMD EPYC).", "r²SCAN stresses of the perfect crystal, for its volume, in our DFT code (9 atoms): 30 s on 8 vCPUs (AMD EPYC).", "r²SCAN relaxation in our DFT code (243 atoms): 867 s on 16 vCPUs (Intel Xeon Platinum 8488C)."]}